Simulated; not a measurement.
{"material": "Mg₃La on AlN(000-1)", "family": "contacts to nitride semiconductors", "design": {"semiconductor": "AlN", "face": "(000-1)", "contact": "Mg3La"}, "name": "Mg₃La on AlN(000-1)", "semiconductor": "AlN", "semiconductor_face": "(000-1)", "contact": "Mg3La", "contact_structure": "relaxed from COD 1539226", "contact_space_group": "Fm-3m", "spin": "none, so any magnetic order is left out", "terminating_element": null, "segregated_element": null, "method": "Periodic cells of alternating semiconductor and contact, each with two interfaces and its own orientation of the contact, which takes the strain. The learned potential PET-MAD chose each cell's endings and arrangement. Our DFT code then relaxed all but the semiconductor's middle in r²SCAN (PAW, 480 eV). A barrier joins r²SCAN's Fermi level to the bulk's HSE06 band edges through the electrostatic potential in that middle, with spin–orbit coupling in the valence edge. It is the named face's, and the interface energy is the mean of that face's and the opposite one's. The interface energy is against the bulk semiconductor and the strained contact, whose strain energy is the learned potential's, at the chemical potentials given, which are in the middle of any range that is left free, and against the pure element for any added atoms. That with no reservoir has each cell at the potentials that favour it least, of those that the two crystals allow. A relaxation has settled once its forces are under 0.12 eV/Å and the next step promises under 0.03 eV, or once they are under 0.35 eV/Å and two steps have gained under 0.03 eV.", "check_against_measurements": {"summary": "This method failed its comparison with measurements on such contacts. Against published electron barriers of 13 contacts on GaN and AlN, it was 1.16 eV off (root mean square), though studies of n-type and p-type layers differ by more than that among themselves. Within one study, the difference between two contacts was 1.00 eV off, which is worse than the 0.42 eV of predicting none. AlGaN₂, BN, most compounds and interface energies are unchecked. That comparison came before the search was made to favour stoichiometric faces, and a rerun of most of its cases was still worse than predicting none. The calculated gaps of GaN and AlN are 3.15 and 5.61 eV, against a measured 3.43 (Liu et al., MRS Proceedings) and 6.02 (Physical Review B 82, 075208, 2010). So these values are this method's, and aren't known to be a real contact's.", "properties": {}}, "notes": ["on this polar face the barrier is rough, as the potential's slope in the semiconductor's middle is followed in a straight line to the face", "every interface is clean and at 0 K; the search lets the outer 3 to 4 Å of each crystal mix, which for a reactive metal can take up most or all of the contact, as that may be only 11 Å thick", "the search is short and can miss the lowest arrangement, and the barriers have no image lowering or band bending", "the k-mesh is shifted to leave out the zone's centre, so states at a band's very edge aren't sampled; a negative barrier means that the Fermi level lies in the band, and its size is rough", "VASP supplied the band edges' small steps from the k-mesh to the true extrema, and the spin–orbit shift", "in choosing the cells, any more or less N than a stoichiometric face has was priced at whichever end of the semiconductor's range of chemical potentials favours it least", "the search could add or remove outer atoms, so the element that meets the contact needn't be the one that usually ends this face"], "caution": "Some of these results are doubtful; see the notes after them.", "electron_barrier_eV": 1.24, "hole_barrier_eV": 4.37, "hse06_band_gap_eV": 5.61, "interface_energy_J_per_m2": 1.56, "interface_energy_with_no_reservoir_J_per_m2": 1.6, "values_are": "means over the cells", "cells_without_a_result": 0, "barrier_standard_error_eV": 0.27, "barrier_standard_error_is": "from the 0.27 eV by which such a contact's cells usually scatter", "chemical_potentials_against_the_elements_eV": {"Al": -1.63, "N": -1.63, "Mg": -0.1, "La": -0.31}, "cells": [{"contact_face": "(111)", "contact_strains_percent": [1.4, 1.4], "area_angstrom2": 25.1, "formula": "Al27La4Mg11N27", "electron_barrier_eV": 1.24, "hole_barrier_eV": 4.37, "interface_energy_J_per_m2": 1.56, "rough_electron_barrier_at_the_opposite_face_eV": 3.28, "k_mesh": [6, 6, 1], "largest_force_eV_per_angstrom": 0.119, "relaxation_settled": true, "thickest_mixed_layer_angstrom": 2.0, "contact_atoms": 15, "contact_atoms_over_3.6_angstrom_from_the_semiconductors": 7, "structure_from_the_learned_potential": {"lattice_angstrom": [[4.659, 2.69, 0.0], [-4.659, 2.69, 0.0], [3.803, -0.25, 38.54]], "species": ["Mg", "Mg", "Al", "Mg", "La", "Al", "Al", "N", "N", "N", "Al", "Al", "Al", "N", "N", "N", "Al", "Al", "Al", "N", "N", "N", "Al", "Al", "Al", "N", "N", "N", "Al", "Al", "Al", "N", "N", "N", "Al", "Al", "Al", "N", "N", "N", "Al", "Al", "Al", "N", "N", "N", "Al", "Al", "Al", "N", "N", "N", "Al", "Al", "Al", "N", "N", "N", "Mg", "Mg", "La", "Mg", "Mg", "Mg", "La", "Mg", "Mg", "Mg", "La"], "cartesian_positions_angstrom": [[0.896, 4.701, -15.715], [2.286, 2.109, -14.788], [-1.574, 2.608, -13.196], [0.02, 0.171, -13.118], [1.554, 2.696, -11.205], [-1.556, 2.686, -10.162], [0.001, 0.003, -9.934], [-0.055, 3.597, -9.655], [-3.087, 3.54, -9.648], [-1.521, 0.934, -9.645], [0.01, 3.555, -7.752], [1.575, 0.922, -7.748], [3.073, 3.591, -7.746], [0.001, 5.378, -7.216], [-1.552, 2.69, -7.163], [1.552, 2.69, -7.153], [-1.552, 2.69, -5.26], [0.001, -0.001, -5.282], [1.553, 2.69, -5.254], [1.55, 0.893, -4.686], [-1.549, 0.894, -4.687], [-0.001, 3.59, -4.686], [1.553, 0.897, -2.781], [-1.553, 0.897, -2.781], [0.0, 3.586, -2.781], [-1.553, 2.69, -2.193], [0.0, 0.0, -2.193], [1.553, 2.69, -2.193], [-1.553, 2.69, -0.294], [0.0, 0.0, -0.294], [1.553, 2.69, -0.294], [1.553, 0.897, 0.294], [-1.553, 0.897, 0.294], [0.0, 3.586, 0.294], [1.553, 0.897, 2.193], [-1.553, 0.897, 2.193], [0.0, 3.586, 2.193], [-1.553, 2.69, 2.781], [0.0, 0.0, 2.781], [1.553, 2.69, 2.781], [-1.552, 2.69, 4.664], [0.001, 0.0, 4.664], [1.554, 2.69, 4.664], [1.554, 0.895, 5.29], [-1.554, 0.896, 5.29], [0.0, 3.587, 5.29], [-3.104, 3.584, 7.16], [0.001, 3.59, 7.16], [3.102, 3.586, 7.16], [1.548, 2.684, 7.801], [-0.002, 0.007, 7.801], [-1.545, 2.688, 7.801], [1.527, 2.652, 9.658], [-0.019, 0.045, 9.659], [-1.503, 2.687, 9.659], [0.007, 3.619, 10.375], [3.075, 3.576, 10.376], [-3.081, 3.567, 10.376], [-3.106, 1.793, 11.69], [3.106, 1.794, 11.948], [-0.0, 1.791, 13.058], [1.554, 4.48, 14.48], [-1.551, 4.475, 15.335], [0.004, 1.788, 16.39], [-3.105, 1.791, 17.624], [-1.548, 4.476, 18.673], [-0.008, 1.787, 19.664], [-3.14, 1.794, 20.797], [-1.579, 4.474, 21.998]]}, "structure_relaxed_in_r2scan": {"lattice_angstrom": [[4.659, 2.69, 0.0], [-4.659, 2.69, 0.0], [3.997, -0.239, 38.656]], "species": ["Mg", "Mg", "Al", "Mg", "La", "Al", "Al", "N", "N", "N", "Al", "Al", "Al", "N", "N", "N", "Al", "Al", "Al", "N", "N", "N", "Al", "Al", "Al", "N", "N", "N", "Al", "Al", "Al", "N", "N", "N", "Al", "Al", "Al", "N", "N", "N", "Al", "Al", "Al", "N", "N", "N", "Al", "Al", "Al", "N", "N", "N", "Al", "Al", "Al", "N", "N", "N", "Mg", "Mg", "La", "Mg", "Mg", "Mg", "La", "Mg", "Mg", "Mg", "La"], "cartesian_positions_angstrom": [[0.743, 4.702, -15.766], [2.176, 2.111, -14.819], [-1.563, 2.658, -13.166], [-0.03, 0.169, -13.15], [1.554, 2.704, -11.196], [-1.551, 2.687, -10.171], [0.001, 0.005, -10.062], [-0.055, 3.608, -9.654], [-3.092, 3.533, -9.657], [-1.511, 0.933, -9.645], [0.012, 3.57, -7.772], [1.564, 0.917, -7.773], [3.085, 3.585, -7.767], [0.002, 5.38, -7.185], [-1.552, 2.691, -7.165], [1.552, 2.69, -7.154], [-1.553, 2.69, -5.275], [0.001, 0.0, -5.285], [1.553, 2.69, -5.268], [1.552, 0.895, -4.673], [-1.55, 0.896, -4.674], [-0.0, 3.589, -4.673], [1.553, 0.897, -2.781], [-1.553, 0.897, -2.781], [0.0, 3.586, -2.781], [-1.553, 2.69, -2.193], [0.0, 0.0, -2.193], [1.553, 2.69, -2.193], [-1.553, 2.69, -0.294], [0.0, 0.0, -0.294], [1.553, 2.69, -0.294], [1.553, 0.897, 0.294], [-1.553, 0.897, 0.294], [0.0, 3.586, 0.294], [1.553, 0.897, 2.193], [-1.553, 0.897, 2.193], [0.0, 3.586, 2.193], [-1.553, 2.69, 2.781], [0.0, 0.0, 2.781], [1.553, 2.69, 2.781], [-1.553, 2.689, 4.675], [-0.001, 0.0, 4.675], [1.552, 2.689, 4.675], [1.553, 0.895, 5.275], [-1.556, 0.896, 5.275], [-0.0, 3.588, 5.275], [-3.106, 3.583, 7.168], [-0.0, 3.589, 7.166], [3.101, 3.586, 7.167], [1.547, 2.684, 7.765], [-0.005, 0.005, 7.765], [-1.548, 2.689, 7.765], [1.525, 2.65, 9.653], [-0.024, 0.041, 9.653], [-1.509, 2.688, 9.653], [0.01, 3.622, 10.308], [3.067, 3.58, 10.307], [-3.085, 3.557, 10.304], [-3.108, 1.794, 11.7], [3.092, 1.795, 12.022], [-0.006, 1.799, 13.161], [1.552, 4.492, 14.489], [-1.553, 4.487, 15.424], [0.021, 1.799, 16.458], [-3.093, 1.802, 17.614], [-1.543, 4.487, 18.78], [0.023, 1.799, 19.74], [-3.077, 1.802, 20.84], [-1.518, 4.485, 22.112]]}}], "notes_on_the_results": {"notes": ["in its cell the two crystals have mixed, so the interface isn't abrupt: the barrier there is that of the mixed layer found, and not of the contact's own crystal and face, and the interface energy includes the heat of that reaction, as far as this thin cell and short search let it go"]}, "run_times": ["structure search with the learned potential PET-MAD (69 atoms): 357 s on 16 vCPUs (AMD EPYC).", "r²SCAN relaxation in our DFT code (69 atoms): 277 s on 16 vCPUs (Intel Xeon).", "r²SCAN single point in our DFT code (69 atoms): 168 s on 16 vCPUs (Intel Xeon)."]}